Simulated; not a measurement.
{"material": "amorphous SiO₂/largely crystalline HfO₂ with an oxide layer of 75% U and 25% B", "family": "dipole layers between amorphous silica and largely crystalline hafnia", "design": {"dopant": "U", "codopant": "B", "share": 25}, "added_cations_1e14_per_cm2": {"B": 1.81, "U": 5.44}, "method": "Learned potentials made this structure. NEP89 quenched the two films, and PET-MAD relaxed them, and then, with every mass set to 25 u, melted the middle of the stack at 5000 K, held it at 3200 K for 4.5 ps, cooled it to 1400 K in 9 ps and then to 100 K, and relaxed it. r²SCAN at 500 eV (PAW, Γ point, dipole correction) then relaxed it for up to 12 steps, towards 0.12 eV/Å. Atoms tagged 0 stayed where the potentials put them, and those tagged 2 moved as one body. The undoped stacks' and crystalline oxides' values were calculated beforehand in the DFT code, with the same PAW files. A threshold shift is the vacuum step of a blank, which is the same stack with a layer of HfO₂, less this stack's.", "check_against_measurements": "This method missed its check: for six elements, differences between mean shifts were 0.32 V off, where 0.25 was allowed and predicting no change gives 0.44. That supports a large change's direction, and not its size. The other quantities are unchecked. No measured shift was compared for B. No measured shift was compared for U.", "limits": "There is no silicon channel, gate metal or fixed charge, and the layer was put at the interface by hand. The potentials have no explicit long-range electrostatics. PET-MAD's energies favour large dipoles more than r²SCAN's do, so it probably exaggerates differences between layers. The slab's free faces can set its gap. The melt's height is fixed by an assumed volume for each oxide, which the added thickness mostly repeats.", "note": "This is one small glass. Its step scatters from glass to glass by 0.6 to 1.2 V, depending on the layer, so only the mean of many is a prediction. A state's shares are as the DFT code divides it among the atoms, and another division would give other shares.", "zero_of_the_shifts": "The blank only adds HfO₂ to HfO₂, which should shift nothing, yet its vacuum step lies 0.26 ± 0.05 V from that of the stack with no layer, for an unknown cause. So the zero of these shifts is unsure by about that much, and those from the blank were mostly more negative than the measured ones.", "threshold_shift_of_all_cells_V": {"mean": -0.336, "standard_error": 0.064, "cells": 117, "mean_from_the_stack_with_no_layer": -0.076}, "r2SCAN": {"vacuum_step_hafnia_less_silica_eV": -0.866, "slab_gap_eV": 1.547, "highest_filled_state_shares": {"O": 0.93, "Si": 0.0, "Hf": 0.06, "B": 0.0, "U": 0.01}, "lowest_empty_state_shares": {"O": 0.09, "Si": 0.0, "Hf": 0.01, "B": 0.0, "U": 0.9}, "threshold_shift_V": -0.811, "largest_force_left_eV_per_angstrom": 0.06, "dopants": {"B": {"effective_coordination_number": 2.96, "oxygen_bond_angstrom": 1.375, "share_of_its_oxygens_on_Si": 0.17, "share_of_its_oxygens_on_Hf": 0.5}, "U": {"effective_coordination_number": 3.88, "oxygen_bond_angstrom": 1.971, "share_of_its_oxygens_on_Si": 0.22, "share_of_its_oxygens_on_Hf": 0.48}}, "Si_O_Si_bridges": 43, "oxygens_on_one_Si": 10, "O_O_bonds": 0}, "structure_from_the_learned_potentials": {"cell_angstrom": [10.5, 10.5, 30.0], "elements": "O O O O Si O O Si Si Si O O Si O O O O Si Si O O O O O Si Si O Si O O O O O Si Si Si O Si Si Si Si O O O O O O Si O O O O O O O O O O Si Si Si O O Si O O Si O O O Si O O O Hf O O Hf O O O Hf O O Hf O Hf Hf O O O O Hf Hf Hf O O O Hf Hf O O O O O O O Hf Hf Hf Hf O O Hf Hf O O O O Hf O O Hf Hf O Hf O Hf O O O Hf O O O O O O Hf O O O O O O B O B O O O O O U U O O O O O O U O O O O U O O O O U U", "tags": "01001011111001110110111010011010100000000111001001101010000100000110111021211212122221222112111221122222221111111222111112112112121212122222121111111111111111111111111111111", "positions_angstrom": [[6.782, 2.084, 7.391], [8.274, 4.233, 16.283], [2.41, 1.189, 8.189], [6.141, 0.869, 5.152], [2.519, 8.794, 10.661], [6.708, 7.78, 6.42], [3.257, 5.47, 11.81], [10.406, 2.293, 10.713], [10.037, 5.048, 9.664], [5.606, 8.404, 11.134], [3.854, 1.518, 19.184], [4.824, 8.987, 5.273], [7.979, 6.825, 6.838], [5.682, 1.935, 12.259], [4.997, 5.685, 9.996], [9.475, 8.608, 10.586], [10.348, 5.186, 8.074], [2.87, 1.997, 9.565], [8.442, 7.617, 9.8], [9.706, 1.882, 7.794], [1.45, 2.326, 10.262], [0.677, 9.722, 19.101], [8.893, 6.08, 10.187], [5.014, 4.557, 7.589], [5.307, 0.891, 11.101], [10.426, 5.354, 6.458], [1.465, 5.712, 6.006], [1.723, 5.914, 11.641], [2.132, 9.275, 9.196], [2.702, 5.34, 8.284], [9.582, 3.55, 10.126], [10.083, 3.88, 5.902], [8.464, 1.952, 18.854], [9.359, 0.531, 8.628], [7.016, 2.098, 5.779], [4.957, 0.007, 5.88], [5.346, 5.989, 5.33], [6.513, 0.741, 8.249], [1.21, 9.049, 7.912], [5.143, 7.518, 5.94], [9.977, 2.309, 6.248], [4.1, 8.504, 10.494], [0.353, 8.63, 16.268], [0.954, 5.224, 10.417], [9.336, 6.486, 5.963], [7.905, 10.429, 8.267], [3.734, 3.372, 9.451], [2.366, 6.455, 7.157], [0.948, 1.643, 5.913], [5.44, 7.134, 12.15], [6.184, 1.145, 9.76], [7.331, 5.355, 7.028], [6.888, 8.037, 10.19], [8.602, 1.874, 5.439], [2.226, 9.646, 21.173], [1.222, 7.476, 7.702], [6.362, 3.542, 5.379], [3.753, 7.246, 6.803], [2.174, 0.802, 6.593], [4.836, 5.706, 11.644], [5.979, 4.816, 6.308], [10.334, 9.829, 8.187], [5.356, 10.391, 7.478], [4.13, 4.898, 8.905], [1.809, 9.721, 6.565], [7.518, 9.012, 18.577], [5.324, 3.161, 13.271], [3.577, 0.885, 5.772], [9.646, 0.914, 10.178], [5.579, 4.516, 12.404], [6.933, 8.998, 17.096], [8.545, 7.534, 8.158], [7.556, 5.589, 23.022], [3.716, 4.45, 19.684], [2.304, 6.708, 23.318], [2.43, 6.89, 21.147], [9.263, 1.811, 21.294], [9.306, 1.457, 23.32], [8.662, 9.628, 12.988], [7.554, 8.115, 22.83], [7.437, 6.623, 19.439], [4.054, 4.124, 24.418], [4.046, 2.868, 22.835], [5.804, 8.081, 24.781], [2.304, 1.459, 23.32], [5.292, 5.243, 17.326], [5.806, 6.707, 23.313], [4.053, 9.374, 24.416], [2.307, 5.274, 24.848], [2.261, 6.609, 17.425], [4.207, 7.01, 19.031], [0.551, 8.115, 22.832], [7.374, 8.461, 20.534], [2.367, 5.917, 19.4], [4.273, 2.789, 20.715], [5.807, 5.273, 24.842], [0.552, 2.865, 22.837], [5.24, 2.475, 17.166], [4.069, 8.416, 20.695], [5.805, 1.457, 23.318], [9.305, 2.83, 24.79], [2.302, 8.081, 24.788], [5.804, 0.021, 24.845], [2.305, 0.023, 24.846], [4.054, 0.342, 23.026], [7.554, 2.865, 22.834], [5.702, 9.472, 20.704], [9.65, 10.269, 15.729], [4.234, 6.859, 16.667], [1.643, 8.608, 17.711], [5.681, 5.518, 19.495], [5.88, 4.111, 20.934], [3.383, 8.842, 16.521], [0.554, 9.37, 24.417], [7.555, 9.369, 24.415], [9.305, 0.02, 24.846], [0.372, 1.802, 19.212], [0.704, 7.291, 19.212], [7.117, 4.065, 18.822], [2.111, 0.536, 19.677], [9.095, 4.12, 13.602], [7.555, 0.34, 23.028], [7.534, 2.782, 20.562], [0.275, 3.04, 20.806], [9.304, 8.078, 24.784], [0.349, 8.582, 20.793], [2.216, 2.062, 21.144], [7.556, 4.123, 24.415], [5.652, 6.923, 21.163], [9.303, 5.272, 24.844], [5.914, 1.647, 21.149], [0.555, 4.122, 24.421], [9.867, 0.77, 17.359], [5.803, 2.832, 24.786], [0.829, 4.603, 19.586], [0.555, 0.338, 23.027], [0.556, 5.587, 23.028], [2.303, 2.832, 24.792], [9.306, 6.706, 23.315], [4.046, 8.117, 22.832], [9.028, 1.697, 15.075], [4.053, 5.591, 23.027], [9.07, 4.273, 20.715], [9.482, 6.19, 17.525], [8.002, 9.278, 15.934], [9.677, 1.471, 18.486], [6.17, 3.232, 14.636], [3.096, 2.192, 14.504], [3.717, 3.026, 13.623], [3.365, 9.478, 18.958], [5.728, 9.924, 11.7], [0.73, 4.892, 15.618], [10.335, 1.963, 12.277], [1.101, 6.572, 14.9], [10.326, 3.013, 14.273], [0.753, 8.004, 13.759], [3.186, 6.491, 14.982], [5.901, 10.365, 17.014], [5.963, 7.805, 16.652], [9.097, 9.409, 20.898], [0.328, 0.074, 14.061], [6.712, 3.478, 16.716], [1.748, 9.904, 11.645], [2.16, 0.551, 17.361], [9.48, 6.846, 21.101], [1.009, 5.484, 13.015], [10.314, 9.792, 12.29], [3.736, 1.218, 15.181], [1.762, 7.482, 11.224], [3.76, 1.022, 10.553], [1.696, 2.389, 14.705], [9.351, 5.78, 19.273], [4.025, 0.331, 17.126]]}, "structure_after_r2SCAN": {"cell_angstrom": [10.5, 10.5, 30.0], "elements": "O O O O Si O O Si Si Si O O Si O O O O Si Si O O O O O Si Si O Si O O O O O Si Si Si O Si Si Si Si O O O O O O Si O O O O O O O O O O Si Si Si O O Si O O Si O O O Si O O O Hf O O Hf O O O Hf O O Hf O Hf Hf O O O O Hf Hf Hf O O O Hf Hf O O O O O O O Hf Hf Hf Hf O O Hf Hf O O O O Hf O O Hf Hf O Hf O Hf O O O Hf O O O O O O Hf O O O O O O B O B O O O O O U U O O O O O O U O O O O U O O O O U U", "tags": "01001011111001110110111010011010100000000111001001101010000100000110111021211212122221222112111221122222221111111222111112112112121212122222121111111111111111111111111111111", "positions_angstrom": [[6.782, 2.084, 7.391], [7.668, 4.3, 16.137], [2.41, 1.189, 8.189], [6.141, 0.869, 5.152], [2.411, 8.782, 10.671], [6.708, 7.78, 6.42], [3.118, 5.602, 11.925], [10.36, 2.37, 10.615], [9.982, 5.067, 9.643], [5.525, 8.364, 11.134], [2.917, 1.786, 18.966], [4.824, 8.987, 5.273], [7.979, 6.825, 6.838], [5.505, 1.894, 12.268], [4.898, 5.684, 10.059], [9.303, 8.686, 10.648], [10.348, 5.186, 8.074], [2.843, 2.011, 9.546], [8.365, 7.64, 9.798], [9.706, 1.882, 7.794], [1.402, 2.365, 10.181], [-0.23, 9.993, 18.85], [8.879, 6.126, 10.193], [5.014, 4.557, 7.589], [5.234, 0.863, 11.069], [10.426, 5.354, 6.458], [1.465, 5.712, 6.006], [1.575, 5.949, 11.665], [2.142, 9.27, 9.183], [2.702, 5.34, 8.284], [9.474, 3.564, 9.995], [10.083, 3.88, 5.902], [7.546, 2.325, 18.516], [9.359, 0.531, 8.628], [7.016, 2.098, 5.779], [4.957, 0.007, 5.88], [5.346, 5.989, 5.33], [6.513, 0.741, 8.249], [1.21, 9.049, 7.912], [5.143, 7.518, 5.94], [9.977, 2.309, 6.248], [3.983, 8.419, 10.588], [-0.351, 8.893, 15.936], [0.872, 5.143, 10.473], [9.336, 6.486, 5.963], [7.905, 10.429, 8.267], [3.728, 3.37, 9.449], [2.366, 6.455, 7.157], [0.948, 1.643, 5.913], [5.418, 7.109, 12.18], [6.154, 1.144, 9.76], [7.331, 5.355, 7.028], [6.784, 7.989, 10.149], [8.602, 1.874, 5.439], [1.299, 9.961, 20.958], [1.222, 7.476, 7.702], [6.362, 3.542, 5.379], [3.753, 7.246, 6.803], [2.174, 0.802, 6.593], [4.707, 5.721, 11.702], [5.979, 4.816, 6.308], [10.334, 9.829, 8.187], [5.356, 10.391, 7.478], [4.13, 4.898, 8.905], [1.809, 9.721, 6.565], [6.834, 9.443, 18.41], [4.988, 3.102, 13.221], [3.577, 0.885, 5.772], [9.629, 0.941, 10.176], [5.372, 4.481, 12.45], [6.263, 9.425, 16.921], [8.545, 7.534, 8.158], [6.63, 5.895, 22.796], [2.831, 4.764, 19.475], [1.378, 7.014, 23.093], [1.5, 7.183, 20.875], [8.35, 2.108, 21.039], [8.38, 1.763, 23.094], [8.574, 9.82, 13.197], [6.628, 8.421, 22.604], [6.524, 7.056, 19.297], [3.128, 4.43, 24.193], [3.12, 3.174, 22.61], [4.879, 8.387, 24.556], [1.378, 1.765, 23.094], [4.631, 5.529, 17.194], [4.881, 7.013, 23.088], [3.128, 9.68, 24.19], [1.381, 5.58, 24.622], [1.476, 6.913, 17.108], [3.349, 7.311, 18.77], [-0.374, 8.421, 22.606], [6.555, 8.86, 20.345], [1.459, 6.19, 19.136], [3.366, 3.093, 20.493], [4.882, 5.579, 24.616], [-0.373, 3.171, 22.611], [4.652, 2.773, 17.363], [3.184, 8.708, 20.499], [4.88, 1.763, 23.092], [8.38, 3.136, 24.564], [1.376, 8.387, 24.562], [4.879, 0.327, 24.619], [1.38, 0.329, 24.62], [3.128, 0.648, 22.8], [6.628, 3.171, 22.608], [4.808, 9.767, 20.456], [9.017, 10.572, 15.341], [3.655, 7.194, 16.618], [0.804, 8.921, 17.505], [4.851, 5.86, 19.34], [4.993, 4.389, 20.686], [2.676, 9.154, 16.368], [-0.371, 9.676, 24.191], [6.63, 9.675, 24.189], [8.38, 0.326, 24.621], [-0.573, 2.078, 18.954], [-0.17, 7.56, 18.904], [6.521, 4.588, 18.745], [1.159, 0.83, 19.46], [8.595, 4.446, 13.18], [6.63, 0.646, 22.802], [6.662, 3.102, 20.378], [-0.616, 3.328, 20.573], [8.378, 8.384, 24.559], [-0.513, 8.841, 20.562], [1.298, 2.366, 20.904], [6.631, 4.429, 24.189], [4.668, 7.202, 20.966], [8.378, 5.578, 24.618], [5.011, 1.962, 20.903], [-0.37, 4.428, 24.195], [8.949, 1.06, 17.045], [4.878, 3.138, 24.56], [-0.067, 4.88, 19.33], [-0.37, 0.644, 22.801], [-0.369, 5.893, 22.802], [1.378, 3.138, 24.566], [8.381, 7.012, 23.089], [3.12, 8.423, 22.606], [8.893, 1.999, 14.59], [3.128, 5.897, 22.801], [8.234, 4.591, 20.604], [8.41, 6.553, 17.365], [7.29, 9.746, 15.729], [8.766, 1.771, 18.17], [5.623, 3.108, 14.692], [2.586, 2.473, 14.324], [3.343, 3.024, 13.335], [2.444, 9.741, 18.779], [5.67, 9.897, 11.648], [-0.108, 5.27, 15.492], [10.28, 2.219, 12.2], [0.699, 6.851, 14.854], [9.946, 3.544, 13.92], [0.571, 8.156, 13.502], [2.726, 6.738, 14.85], [5.128, 10.69, 16.903], [5.345, 8.159, 16.529], [8.289, 9.75, 20.756], [0.26, 0.17, 13.939], [6.121, 3.647, 16.729], [1.675, 9.918, 11.619], [1.298, 0.763, 17.149], [8.585, 7.177, 20.872], [0.749, 5.549, 13.028], [10.21, 9.899, 12.277], [3.102, 1.542, 15.166], [1.567, 7.478, 11.132], [3.701, 0.998, 10.511], [1.277, 2.907, 14.516], [8.398, 6.054, 19.085], [3.22, 0.606, 17.032]]}, "run_times": ["melt and quench of 2 cells with the learned potential PET-MAD, 64 runs (173 atoms): 2,401 to 6,276 s each on 4 vCPUs (AMD EPYC, Intel Xeon).", "r²SCAN relaxation, 126 runs (173 atoms): 574 to 7,458 s each on 16 vCPUs (AMD EPYC, Intel Xeon).", "HSE06 single point, 4 runs (173 atoms): 693 to 2,666 s each on 16 vCPUs (AMD EPYC, Intel Xeon)."]}